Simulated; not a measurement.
{"material": "amorphous ZrO₂ on InGaP₂", "family": "amorphous insulators on silicon, germanium and other cubic channels", "design": {"channel": "InGaP2", "host": "Zr", "guest": null, "share": 0.4, "nitrogen": 0}, "what": "one periodic stack of amorphous ZrO₂ and InGaP₂(001), with two interfaces", "formula": "Ga24In24Zr42O96P40", "method": "A stack is periodic, with two abrupt interfaces on InGaP₂(001), and has no native oxide, interlayer, hydrogen or fixed charge. Both of the channel's faces end in Ga and In. The insulator has just enough extra anions to take the electrons of the faces' cut bonds. The channel is an unstrained, ordered cell of eight atoms, and not a random alloy. The insulator was melted and quenched between the faces by the learned potential PET-MAD, with every mass set to 25 u, under restraints that keep the channel whole, its back bonds free of anions, the anions apart and the film unpolarised. Then r²SCAN relaxed it for up to about eight steps at one k-point, with the channel's inner planes held, and lined up the two sides by the potentials at their atoms. The insulator's edges are medians over 6 cells of the glass alone, which PET-MAD quenched and r²SCAN relaxed. They are from PBE0 with 1/ε∞ of exact exchange, in one snapshot of PET-MAD's zero-point and 300 K vibrations. The channel's edges are HSE06's at r²SCAN's lattice, with the valence edge raised as spin–orbit coupling raises r²SCAN's. The code is our DFT code, but for the channel's lattice and spin–orbit shift and the glass's ε∞, which are VASP's.", "check_against_measurements": {"summary": "This method failed its check, against internal photoemission from one group on 12 channels and photoemission from seven groups on silicon. Between channels, a change in the insulator's conduction edge over the channel's valence edge was 0.68 eV off (root mean square), where 0.5 was allowed and predicting no change gives 0.70. A change of insulator was 0.69 eV off for electrons, against 0.64, and 0.87 for holes, against 0.92. Without silica, both were about twice as far off as predicting no change. Against internal photoemission, the conduction edges of insulators other than silica lay 0.5 eV too low on silicon, on average, and 0.5 eV too high on germanium. Barriers for holes were 0.7 eV too high on average, and Al₂O₃'s and HfO₂'s on silicon 0.9 to 2.3 eV too high. Nine of the alloy channels weren't compared, SiGe among them. The channel's gap, which the barrier for electrons subtracts, is unchecked, as are the density, the permittivity and the bonds.", "properties": {}}, "caveats": ["The potential feels no long-range field, and it sets where the ions near the interface end up, and so the interface's dipole. Melting eight pairs again in r²SCAN moved their mean barriers by up to 0.7 eV, and the standard errors leave that out.", "A stack has a gap if r²SCAN gives it over 0.3 eV at its one k-point. The others are averaged in, and the mean is unsound if they are the majority.", "By our own rule, a cell is partly crystallised if its cations' strongest Bragg peak is over half a perfect crystal's. Glassy ones have 0.15 to 0.4 of it, and some lie between.", "The hybrid's gaps of these glasses can miss those of real films by about 2 eV either way. Silica's is 9.9 eV against a measured 8.9 (Afanas'ev and Stesmans, 2000)."], "this_stack": {"electron_barrier_ev": 1.231, "hole_barrier_ev": 2.475, "r2scan_gap_at_one_k_point_ev": 1.925}, "mean_of_all_stacks": {"electron_barrier_ev": 1.268, "hole_barrier_ev": 2.438, "percent_with_a_gap": 100.0}, "partly_crystallised": false, "strongest_bragg_peak_of_the_cations": 0.356, "mean_atom_of_the_channel_faces": {"bonds_to_insulator_anions": 2.125, "bonds_to_insulator_cations": 0.062, "bonds_along_the_face": 0.0, "share_with_under_four_bonds": 0.0}, "largest_force_left_ev_angstrom": 0.097, "quench_ps": 13.8, "structure_from_learned_potential": {"lattice_angstrom": [[11.355, 0.0, 0.0], [0.0, 11.355, 0.0], [0.0, 0.0, 30.657]], "sites_fractional": [["Ga", 0.0155, 0.0196, 0.4566], ["In", 0.2267, 0.2532, 0.4747], ["Ga", 0.0061, 0.5111, 0.4638], ["In", 0.2156, 0.7327, 0.4602], ["Ga", 0.5033, 0.0157, 0.4668], ["In", 0.7328, 0.2351, 0.4741], ["Ga", 0.5122, 0.5156, 0.4683], ["In", 0.7232, 0.7485, 0.4484], ["P", 0.115, 0.3792, 0.4188], ["P", 0.3817, 0.1441, 0.4241], ["P", 0.1168, 0.8811, 0.4115], ["P", 0.3809, 0.626, 0.4214], ["P", 0.6172, 0.3767, 0.4223], ["P", 0.8824, 0.1389, 0.417], ["P", 0.5913, 0.8853, 0.4115], ["P", 0.884, 0.6282, 0.4158], ["Ga", 0.0001, 0.2529, 0.3705], ["In", 0.2602, 0.0098, 0.3715], ["Ga", 0.9995, 0.7527, 0.3688], ["In", 0.252, 0.4997, 0.3714], ["Ga", 0.5012, 0.2564, 0.3734], ["In", 0.7512, 0.004, 0.3716], ["Ga", 0.4921, 0.7465, 0.3695], ["In", 0.7484, 0.4957, 0.3715], ["P", 0.1144, 0.125, 0.3241], ["P", 0.3856, 0.375, 0.3241], ["P", 0.1144, 0.625, 0.3241], ["P", 0.3856, 0.875, 0.3241], ["P", 0.6144, 0.125, 0.3241], ["P", 0.8856, 0.375, 0.3241], ["P", 0.6144, 0.625, 0.3241], ["P", 0.8856, 0.875, 0.3241], ["Ga", 0.0, 0.0, 0.2778], ["In", 0.25, 0.25, 0.2778], ["Ga", 0.0, 0.5, 0.2778], ["In", 0.25, 0.75, 0.2778], ["Ga", 0.5, 0.0, 0.2778], ["In", 0.75, 0.25, 0.2778], ["Ga", 0.5, 0.5, 0.2778], ["In", 0.75, 0.75, 0.2778], ["P", 0.1144, 0.375, 0.2315], ["P", 0.3856, 0.125, 0.2315], ["P", 0.1144, 0.875, 0.2315], ["P", 0.3856, 0.625, 0.2315], ["P", 0.6144, 0.375, 0.2315], ["P", 0.8856, 0.125, 0.2315], ["P", 0.6144, 0.875, 0.2315], ["P", 0.8856, 0.625, 0.2315], ["Ga", 0.0, 0.25, 0.1852], ["In", 0.25, 0.0, 0.1852], ["Ga", 0.0, 0.75, 0.1852], ["In", 0.25, 0.5, 0.1852], ["Ga", 0.5, 0.25, 0.1852], ["In", 0.75, 0.0, 0.1852], ["Ga", 0.5, 0.75, 0.1852], ["In", 0.75, 0.5, 0.1852], ["P", 0.1144, 0.125, 0.1389], ["P", 0.3856, 0.375, 0.1389], ["P", 0.1144, 0.625, 0.1389], ["P", 0.3856, 0.875, 0.1389], ["P", 0.6144, 0.125, 0.1389], ["P", 0.8856, 0.375, 0.1389], ["P", 0.6144, 0.625, 0.1389], ["P", 0.8856, 0.875, 0.1389], ["Ga", 0.9979, 0.0006, 0.0946], ["In", 0.2575, 0.2486, 0.0905], ["Ga", 0.0013, 0.4955, 0.0937], ["In", 0.2591, 0.7433, 0.0925], ["Ga", 0.5043, 0.0026, 0.0897], ["In", 0.7441, 0.2525, 0.0866], ["Ga", 0.5039, 0.497, 0.0916], ["In", 0.7547, 0.7461, 0.0915], ["P", 0.116, 0.3764, 0.0473], ["P", 0.4013, 0.1386, 0.039], ["P", 0.1273, 0.8864, 0.0525], ["P", 0.379, 0.6037, 0.0452], ["P", 0.618, 0.3955, 0.0367], ["P", 0.8795, 0.106, 0.0434], ["P", 0.6176, 0.8715, 0.0434], ["P", 0.8963, 0.618, 0.0455], ["Ga", 0.0097, 0.2339, 0.0071], ["In", 0.2383, 0.0271, 0.004], ["Ga", 0.0356, 0.7425, 0.0105], ["In", 0.2219, 0.5017, 0.9902], ["Ga", 0.4781, 0.3008, 0.9872], ["In", 0.7903, 0.9422, 0.9932], ["Ga", 0.5079, 0.7211, 0.0061], ["In", 0.7499, 0.5398, 0.9873], ["O", 0.2469, 0.4596, 0.846], ["Zr", 0.9245, 0.4365, 0.7398], ["O", 0.7988, 0.4642, 0.7897], ["O", 0.8725, 0.9077, 0.5763], ["O", 0.4658, 0.8582, 0.6728], ["O", 0.0467, 0.7899, 0.7461], ["Zr", 0.892, 0.7729, 0.718], ["Zr", 0.1349, 0.1074, 0.7273], ["O", 0.6781, 0.2081, 0.7357], ["O", 0.924, 0.813, 0.9753], ["O", 0.5899, 0.2882, 0.8055], ["O", 0.3408, 0.3721, 0.9619], ["O", 0.1381, 0.7175, 0.8153], ["O", 0.3103, 0.6278, 0.5904], ["Zr", 0.6093, 0.3039, 0.8798], ["O", 0.8044, 0.165, 0.6659], ["Zr", 0.2677, 0.9561, 0.5521], ["O", 0.5313, 0.5228, 0.7884], ["O", 0.4239, 0.7734, 0.957], ["O", 0.9226, 0.3188, 0.9685], ["O", 0.9275, 0.8886, 0.8392], ["Zr", 0.1183, 0.0826, 0.9088], ["Zr", 0.2448, 0.4702, 0.58], ["O", 0.6174, 0.4863, 0.8675], ["O", 0.5367, 0.0371, 0.7259], ["O", 0.9688, 0.9961, 0.9172], ["O", 0.0233, 0.4194, 0.6762], ["O", 0.6297, 0.6757, 0.9671], ["O", 0.5611, 0.4837, 0.7088], ["O", 0.0675, 0.5451, 0.5879], ["O", 0.3722, 0.2997, 0.6878], ["O", 0.7951, 0.3396, 0.8781], ["O", 0.4321, 0.3701, 0.8757], ["O", 0.8347, 0.5274, 0.9275], ["Zr", 0.4499, 0.8114, 0.8229], ["O", 0.8762, 0.6704, 0.5443], ["Zr", 0.633, 0.8695, 0.7065], ["O", 0.2819, 0.047, 0.6878], ["O", 0.556, 0.1323, 0.8577], ["O", 0.74, 0.0289, 0.7889], ["Zr", 0.6871, 0.6809, 0.5467], ["O", 0.4319, 0.6203, 0.6701], ["Zr", 0.4441, 0.4371, 0.655], ["O", 0.8644, 0.1526, 0.5202], ["Zr", 0.1834, 0.6627, 0.7538], ["O", 0.3096, 0.769, 0.7238], ["O", 0.4581, 0.46, 0.5205], ["O", 0.1005, 0.881, 0.5881], ["Zr", 0.0203, 0.5914, 0.65], ["O", 0.0031, 0.1212, 0.5992], ["O", 0.7898, 0.7185, 0.8666], ["O", 0.178, 0.8389, 0.5136], ["O", 0.106, 0.1162, 0.4953], ["O", 0.5129, 0.9702, 0.9283], ["Zr", 0.967, 0.2405, 0.6521], ["O", 0.6959, 0.7134, 0.6868], ["O", 0.8475, 0.5545, 0.6244], ["Zr", 0.7616, 0.8589, 0.8213], ["Zr", 0.8489, 0.0996, 0.7332], ["Zr", 0.4341, 0.5366, 0.849], ["O", 0.7204, 0.828, 0.5101], ["O", 0.5893, 0.3054, 0.6384], ["Zr", 0.5694, 0.3859, 0.5659], ["O", 0.1734, 0.3335, 0.5355], ["O", 0.6561, 0.9773, 0.6537], ["Zr", 0.7646, 0.9947, 0.5296], ["Zr", 0.4544, 0.6229, 0.7391], ["O", 0.746, 0.8849, 0.9293], ["Zr", 0.1323, 0.5904, 0.8658], ["Zr", 0.9749, 0.9459, 0.6261], ["Zr", 0.0117, 0.2225, 0.5449], ["O", 0.7652, 0.7721, 0.7675], ["O", 0.2169, 0.9718, 0.7626], ["O", 0.6143, 0.6346, 0.4868], ["Zr", 0.0833, 0.9098, 0.8051], ["O", 0.9393, 0.9142, 0.4939], ["Zr", 0.262, 0.3424, 0.8991], ["O", 0.4026, 0.9759, 0.5115], ["Zr", 0.6219, 0.1578, 0.6699], ["Zr", 0.2613, 0.7768, 0.9293], ["Zr", 0.5835, 0.1112, 0.7897], ["Zr", 0.787, 0.5357, 0.8632], ["Zr", 0.321, 0.7314, 0.6449], ["O", 0.6429, 0.2718, 0.5309], ["O", 0.944, 0.4063, 0.5057], ["O", 0.3543, 0.8725, 0.5993], ["O", 0.3071, 0.5223, 0.7327], ["Zr", 0.5843, 0.8103, 0.9172], ["O", 0.9953, 0.0411, 0.7683], ["O", 0.3015, 0.1635, 0.8994], ["O", 0.6573, 0.0618, 0.478], ["O", 0.436, 0.9945, 0.8004], ["O", 0.3935, 0.3559, 0.5956], ["O", 0.999, 0.0585, 0.6822], ["O", 0.1507, 0.0023, 0.8517], ["Zr", 0.3156, 0.1741, 0.6387], ["O", 0.4712, 0.0976, 0.6338], ["O", 0.8094, 0.9353, 0.7098], ["O", 0.0907, 0.5037, 0.7516], ["O", 0.132, 0.465, 0.9252], ["O", 0.9484, 0.2555, 0.7281], ["O", 0.1714, 0.6853, 0.9808], ["O", 0.2491, 0.11, 0.5834], ["O", 0.2989, 0.6335, 0.8927], ["O", 0.7184, 0.4973, 0.5503], ["O", 0.5729, 0.2678, 0.9407], ["O", 0.1199, 0.1476, 0.9757], ["Zr", 0.5339, 0.9281, 0.6085], ["O", 0.0775, 0.6396, 0.4919], ["O", 0.3502, 0.8705, 0.8717], ["Zr", 0.0058, 0.7996, 0.5355], ["O", 0.9397, 0.3331, 0.593], ["O", 0.148, 0.2288, 0.668], ["Zr", 0.9224, 0.8315, 0.9083], ["O", 0.6345, 0.0193, 0.568], ["O", 0.0869, 0.2568, 0.8909], ["O", 0.1924, 0.2552, 0.7522], ["O", 0.5969, 0.7684, 0.5895], ["O", 0.2461, 0.4511, 0.6445], ["O", 0.7707, 0.4156, 0.7052], ["Zr", 0.4196, 0.0386, 0.8824], ["Zr", 0.8947, 0.4915, 0.5615], ["Zr", 0.6503, 0.4, 0.7606], ["O", 0.081, 0.7444, 0.9015], ["O", 0.9536, 0.7809, 0.6545], ["O", 0.9056, 0.5984, 0.7077], ["O", 0.6027, 0.885, 0.8498], ["O", 0.1649, 0.6715, 0.6725], ["O", 0.5187, 0.8007, 0.7564], ["Zr", 0.2005, 0.3845, 0.709], ["O", 0.3601, 0.6634, 0.7991], ["O", 0.2289, 0.954, 0.941], ["Zr", 0.7092, 0.5468, 0.6648], ["Zr", 0.3744, 0.9415, 0.7301], ["Zr", 0.9557, 0.3731, 0.9104], ["O", 0.5146, 0.692, 0.8679], ["O", 0.9724, 0.5085, 0.8589], ["O", 0.587, 0.518, 0.6185]]}, "structure_after_r2scan": {"lattice_angstrom": [[11.355, 0.0, 0.0], [0.0, 11.355, 0.0], [0.0, 0.0, 30.657]], "sites_fractional": [["Ga", 0.0215, 0.0096, 0.4592], ["In", 0.2229, 0.2479, 0.4743], ["Ga", 0.9947, 0.5126, 0.4625], ["In", 0.2158, 0.7242, 0.46], ["Ga", 0.5114, 0.021, 0.4712], ["In", 0.757, 0.2434, 0.4786], ["Ga", 0.5239, 0.514, 0.4639], ["In", 0.7248, 0.7518, 0.4465], ["P", 0.1119, 0.3782, 0.4198], ["P", 0.3851, 0.1445, 0.4262], ["P", 0.1205, 0.8764, 0.4118], ["P", 0.3844, 0.6247, 0.4207], ["P", 0.6269, 0.3701, 0.4219], ["P", 0.8897, 0.1358, 0.4199], ["P", 0.5893, 0.8899, 0.4124], ["P", 0.8842, 0.6326, 0.4136], ["Ga", 0.0002, 0.2519, 0.3709], ["In", 0.2621, 0.0106, 0.3724], ["Ga", 0.0016, 0.7541, 0.3679], ["In", 0.2512, 0.4982, 0.3718], ["Ga", 0.5039, 0.2562, 0.3737], ["In", 0.7528, 0.0065, 0.3728], ["Ga", 0.4931, 0.7486, 0.3696], ["In", 0.7489, 0.4959, 0.3709], ["P", 0.1144, 0.125, 0.3241], ["P", 0.3856, 0.375, 0.3241], ["P", 0.1144, 0.625, 0.3241], ["P", 0.3856, 0.875, 0.3241], ["P", 0.6144, 0.125, 0.3241], ["P", 0.8856, 0.375, 0.3241], ["P", 0.6144, 0.625, 0.3241], ["P", 0.8856, 0.875, 0.3241], ["Ga", 0.0, 0.0, 0.2778], ["In", 0.25, 0.25, 0.2778], ["Ga", 0.0, 0.5, 0.2778], ["In", 0.25, 0.75, 0.2778], ["Ga", 0.5, 0.0, 0.2778], ["In", 0.75, 0.25, 0.2778], ["Ga", 0.5, 0.5, 0.2778], ["In", 0.75, 0.75, 0.2778], ["P", 0.1144, 0.375, 0.2315], ["P", 0.3856, 0.125, 0.2315], ["P", 0.1144, 0.875, 0.2315], ["P", 0.3856, 0.625, 0.2315], ["P", 0.6144, 0.375, 0.2315], ["P", 0.8856, 0.125, 0.2315], ["P", 0.6144, 0.875, 0.2315], ["P", 0.8856, 0.625, 0.2315], ["Ga", 0.0, 0.25, 0.1852], ["In", 0.25, 0.0, 0.1852], ["Ga", 0.0, 0.75, 0.1852], ["In", 0.25, 0.5, 0.1852], ["Ga", 0.5, 0.25, 0.1852], ["In", 0.75, 0.0, 0.1852], ["Ga", 0.5, 0.75, 0.1852], ["In", 0.75, 0.5, 0.1852], ["P", 0.1144, 0.125, 0.1389], ["P", 0.3856, 0.375, 0.1389], ["P", 0.1144, 0.625, 0.1389], ["P", 0.3856, 0.875, 0.1389], ["P", 0.6144, 0.125, 0.1389], ["P", 0.8856, 0.375, 0.1389], ["P", 0.6144, 0.625, 0.1389], ["P", 0.8856, 0.875, 0.1389], ["Ga", 0.9989, 0.9985, 0.0946], ["In", 0.258, 0.2465, 0.0909], ["Ga", 0.0021, 0.493, 0.0943], ["In", 0.2602, 0.7411, 0.0929], ["Ga", 0.505, 0.0003, 0.0902], ["In", 0.7455, 0.25, 0.0869], ["Ga", 0.5042, 0.4949, 0.0918], ["In", 0.754, 0.7454, 0.0915], ["P", 0.113, 0.3701, 0.0479], ["P", 0.3992, 0.1329, 0.0398], ["P", 0.1261, 0.8812, 0.0525], ["P", 0.3749, 0.597, 0.0458], ["P", 0.6151, 0.3885, 0.0374], ["P", 0.8766, 0.0993, 0.0441], ["P", 0.6143, 0.868, 0.0433], ["P", 0.893, 0.6115, 0.0466], ["Ga", 0.0077, 0.2255, 0.008], ["In", 0.2384, 0.0193, 0.0036], ["Ga", 0.0317, 0.7356, 0.0122], ["In", 0.2176, 0.4934, 0.9905], ["Ga", 0.4727, 0.2897, 0.9887], ["In", 0.7857, 0.9373, 0.993], ["Ga", 0.5044, 0.7146, 0.0072], ["In", 0.7467, 0.5297, 0.9889], ["O", 0.2382, 0.4431, 0.8482], ["Zr", 0.9139, 0.4115, 0.7431], ["O", 0.7874, 0.4395, 0.7922], ["O", 0.8628, 0.8852, 0.5782], ["O", 0.4462, 0.8381, 0.6707], ["O", 0.0318, 0.7652, 0.7477], ["Zr", 0.8731, 0.7463, 0.7218], ["Zr", 0.1157, 0.0852, 0.7304], ["O", 0.6631, 0.1826, 0.7386], ["O", 0.9154, 0.8017, 0.9779], ["O", 0.5832, 0.2648, 0.8082], ["O", 0.3342, 0.3596, 0.9636], ["O", 0.1302, 0.6979, 0.8164], ["O", 0.294, 0.6153, 0.591], ["Zr", 0.5995, 0.2841, 0.8812], ["O", 0.7891, 0.1427, 0.6693], ["Zr", 0.2615, 0.9519, 0.5501], ["O", 0.5192, 0.4974, 0.7898], ["O", 0.4188, 0.7568, 0.9575], ["O", 0.9153, 0.3088, 0.9707], ["O", 0.9199, 0.8686, 0.8431], ["Zr", 0.1094, 0.069, 0.91], ["Zr", 0.2303, 0.456, 0.582], ["O", 0.6094, 0.4669, 0.869], ["O", 0.5226, 0.0134, 0.7257], ["O", 0.9623, 0.9807, 0.9208], ["O", 0.0105, 0.3963, 0.6793], ["O", 0.6275, 0.667, 0.9691], ["O", 0.5501, 0.4629, 0.7105], ["O", 0.0537, 0.53, 0.5894], ["O", 0.353, 0.273, 0.6861], ["O", 0.7862, 0.3224, 0.8805], ["O", 0.4239, 0.3524, 0.878], ["O", 0.8272, 0.513, 0.9286], ["Zr", 0.4436, 0.7898, 0.8233], ["O", 0.8785, 0.6547, 0.5461], ["Zr", 0.6104, 0.8453, 0.7011], ["O", 0.2621, 0.0201, 0.6895], ["O", 0.5371, 0.1116, 0.8592], ["O", 0.7293, 0.0081, 0.7926], ["Zr", 0.6923, 0.6822, 0.5449], ["O", 0.4158, 0.5979, 0.6705], ["Zr", 0.4356, 0.4134, 0.6548], ["O", 0.8881, 0.137, 0.5236], ["Zr", 0.1695, 0.6417, 0.7542], ["O", 0.2977, 0.7474, 0.7258], ["O", 0.4697, 0.4498, 0.5143], ["O", 0.0918, 0.8596, 0.5902], ["Zr", 0.0059, 0.5711, 0.6522], ["O", 0.9861, 0.0927, 0.6069], ["O", 0.7752, 0.7041, 0.8727], ["O", 0.1823, 0.8278, 0.5147], ["O", 0.1249, 0.0943, 0.4977], ["O", 0.5045, 0.9509, 0.9281], ["Zr", 0.9499, 0.2185, 0.6548], ["O", 0.6864, 0.6886, 0.6901], ["O", 0.8377, 0.5215, 0.6262], ["Zr", 0.7554, 0.8378, 0.8236], ["Zr", 0.8348, 0.0729, 0.7358], ["Zr", 0.4262, 0.5183, 0.8504], ["O", 0.7264, 0.8286, 0.5083], ["O", 0.5717, 0.2837, 0.6464], ["Zr", 0.5673, 0.3879, 0.5627], ["O", 0.1666, 0.322, 0.5364], ["O", 0.6413, 0.9561, 0.6514], ["Zr", 0.771, 0.9924, 0.5308], ["Zr", 0.4418, 0.5979, 0.74], ["O", 0.7392, 0.8761, 0.9302], ["Zr", 0.1235, 0.5731, 0.8683], ["Zr", 0.9624, 0.9173, 0.6285], ["Zr", 0.0383, 0.1844, 0.5538], ["O", 0.7714, 0.7283, 0.7767], ["O", 0.2026, 0.9501, 0.7646], ["O", 0.6216, 0.6338, 0.4848], ["Zr", 0.0744, 0.886, 0.8082], ["O", 0.9459, 0.9056, 0.497], ["Zr", 0.2548, 0.3268, 0.9014], ["O", 0.4114, 0.9805, 0.5179], ["Zr", 0.6068, 0.1337, 0.6726], ["Zr", 0.2563, 0.7621, 0.93], ["Zr", 0.5716, 0.0872, 0.7919], ["Zr", 0.7772, 0.5205, 0.8645], ["Zr", 0.3091, 0.7153, 0.6449], ["O", 0.6698, 0.2734, 0.5369], ["O", 0.9116, 0.4144, 0.4999], ["O", 0.3412, 0.8641, 0.5972], ["O", 0.2947, 0.4981, 0.7338], ["Zr", 0.5815, 0.7928, 0.9179], ["O", 0.9808, 0.0161, 0.772], ["O", 0.2912, 0.1497, 0.9011], ["O", 0.6657, 0.0681, 0.4813], ["O", 0.4228, 0.9692, 0.8001], ["O", 0.3932, 0.3621, 0.592], ["O", 0.9784, 0.029, 0.6871], ["O", 0.1421, 0.9837, 0.8536], ["Zr", 0.2945, 0.1439, 0.643], ["O", 0.4533, 0.079, 0.6327], ["O", 0.7831, 0.9064, 0.7157], ["O", 0.078, 0.4827, 0.7534], ["O", 0.1232, 0.4509, 0.927], ["O", 0.9373, 0.2287, 0.7315], ["O", 0.1665, 0.6771, 0.9825], ["O", 0.2137, 0.1048, 0.5837], ["O", 0.291, 0.6153, 0.8955], ["O", 0.7102, 0.5028, 0.5521], ["O", 0.5671, 0.2537, 0.9427], ["O", 0.1171, 0.1381, 0.9763], ["Zr", 0.5228, 0.9184, 0.6027], ["O", 0.0763, 0.6335, 0.4922], ["O", 0.3399, 0.8475, 0.8716], ["Zr", 0.0069, 0.7815, 0.5362], ["O", 0.9508, 0.3099, 0.5927], ["O", 0.1284, 0.2023, 0.6712], ["Zr", 0.9141, 0.8152, 0.911], ["O", 0.6363, 0.0115, 0.5684], ["O", 0.0762, 0.2412, 0.8923], ["O", 0.1826, 0.2324, 0.7534], ["O", 0.5884, 0.7578, 0.5876], ["O", 0.231, 0.4239, 0.6447], ["O", 0.7607, 0.388, 0.7083], ["Zr", 0.402, 0.0167, 0.8847], ["Zr", 0.8873, 0.4699, 0.5619], ["Zr", 0.6392, 0.3761, 0.7625], ["O", 0.0743, 0.7285, 0.9033], ["O", 0.9379, 0.7534, 0.6575], ["O", 0.8896, 0.5723, 0.7096], ["O", 0.594, 0.8653, 0.8499], ["O", 0.1543, 0.6488, 0.6737], ["O", 0.5091, 0.7776, 0.7554], ["Zr", 0.1871, 0.3619, 0.71], ["O", 0.3535, 0.642, 0.8007], ["O", 0.2323, 0.9442, 0.9404], ["Zr", 0.7023, 0.521, 0.6681], ["Zr", 0.3596, 0.9182, 0.7323], ["Zr", 0.9458, 0.3578, 0.9118], ["O", 0.5078, 0.6724, 0.8692], ["O", 0.9628, 0.4934, 0.8601], ["O", 0.5818, 0.4932, 0.6217]]}, "definitions": "The barrier for holes is the channel's valence edge less the insulator's, and that for electrons is the insulator's conduction edge less the channel's. By our own rule, the glass's valence edge passes over one filled level for every 20 anions, which in oxides usually puts it 0.2 to 0.7 eV under the highest, and with nitrogen can put it further. Its conduction edge passes over up to as many empty levels that are spread over fewer than ten atoms.", "run_times": ["r²SCAN and HSE06 on the channel's crystal in our DFT code (8 atoms): 85 s on 16 vCPUs (Intel Xeon).", "melt, quench and vibrations of the glass with PET-MAD, 6 runs (99 atoms): 888 to 1,535 s each on 4 vCPUs (AMD EPYC, Intel Xeon).", "r²SCAN relaxation of the glass in our DFT code, 6 runs (99 atoms): 70 to 394 s each on 16 vCPUs (AMD EPYC, Intel Xeon).", "levels of the glass in our DFT code, once with HSE06 and twice with dielectric-dependent PBE0, 6 runs (99 atoms): 195 to 486 s each on 16 vCPUs (AMD EPYC, Intel Xeon).", "melt and quench of the insulator on the channel with PET-MAD, 10 runs (226 atoms): 668 to 1,276 s each on 16 vCPUs (AMD EPYC, Intel Xeon).", "r²SCAN relaxation of the stack in our DFT code, 10 runs (226 atoms): 157 to 499 s each on 16 vCPUs (AMD EPYC, Intel Xeon)."]}